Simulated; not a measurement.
{"series": "RuAl(110) | 7 atomic planes of N-terminated TiN(111) | another conductor", "what_changes": "that conductor, and with it the match of the lattices", "about": "These values are gathered from the members' own records, and the series may have further members that aren't given here. A pair of members is compared in the methods that have both. The methods disagree on it if two put it in opposite orders, each by more than any stated margin, and it's otherwise too close to tell if one is within that margin. Signs are counted likewise. A percentage is null where the mean size is within the margin. Agreement between methods doesn't show that they're right.", "quantities": [{"quantity": "the specific resistance at 300 K, in fΩ m²", "methods_and_checks": ["Landauer transmission at zero bias between perfect leads, by plane-wave DFT, with every method on one structure. The value is 1/G − (1/G₁ + 1/G₂)/2, where G₁ and G₂ are the ballistic conductances of the two leads alone. This method missed its lab check. On sharp joins of 27 pairs of elemental metals, the main method differed from the resistances measured in cold, mostly sputtered multilayers by a factor of 1.8 on average, with 16 too high, and several off by over threefold. A magnet counted by a quarter of the sum of its two spins' resistances. Without the 4 pairs that mix most in those samples the mean factor was 1.6. Where two pairs' measurements differ by over 75%, it ordered them rightly 83% of the time. Through a layer of h-BN it was many orders of magnitude under the one measurement, whose transferred sheet may not have been in clean contact. We found no usable measurement for a conducting liner, a residue or a compound's join."], "members": [{"member": "Ru(0001)", "note": "12:10:6 cells of Ru:TiN:RuAl, with their closest rows of metal atoms 27° and 21° apart and strains of up to 3.8%.", "r²SCAN": 2.16, "PBEsol": 2.05, "LAK": 2.26}, {"member": "RuAl(110)", "note": "6:10:6 cells of RuAl:TiN:RuAl, with their closest rows of metal atoms 19° apart and strains of up to 1.6%. Other forms, in r²SCAN: 2.36 (0.02 J/m² higher).", "r²SCAN": 2.56, "PBEsol": 2.34, "LAK": 2.77}], "agreement": {"margin": 0.02, "all methods": {"on_each_member's_sign": {"agree": 2, "disagree": 0}, "on_each_pair's_order": {"agree": 1, "disagree": 0}}, "PBEsol against r²SCAN": {"on_each_member's_sign": {"agree": 2, "disagree": 0}, "on_each_pair's_order": {"agree": 1, "disagree": 0}, "mean_difference": -0.165, "mean_absolute_difference_as_percent_of_the_mean_size": 7.0, "mean_absolute_difference_in_changes_between_members_as_percent_of_their_mean_size": 27.5}, "LAK against r²SCAN": {"on_each_member's_sign": {"agree": 2, "disagree": 0}, "on_each_pair's_order": {"agree": 1, "disagree": 0}, "mean_difference": 0.155, "mean_absolute_difference_as_percent_of_the_mean_size": 6.6, "mean_absolute_difference_in_changes_between_members_as_percent_of_their_mean_size": 27.5}}}, {"quantity": "the work of adhesion (the least, where several interfaces were parted), in J/m²", "methods_and_checks": ["Plane-wave DFT, at 0 K, with the other methods as single points. Works of adhesion missed our lab check, on 12 similar pairs, nearly all with Cu. Clean cells at 0 K differed from the measurements, most of which were made hot, by 99% of their size on average (10 too high)."], "members": [{"member": "Ru(0001)", "note": "12:10:6 cells of Ru:TiN:RuAl, with their closest rows of metal atoms 27° and 21° apart and strains of up to 3.8%.", "r²SCAN": 2.73, "PBEsol": 3.33, "RPBE": 1.93}, {"member": "RuAl(110)", "note": "6:10:6 cells of RuAl:TiN:RuAl, with their closest rows of metal atoms 19° apart and strains of up to 1.6%.", "r²SCAN": 2.77, "PBEsol": 3.34, "RPBE": 2.02}], "agreement": {"margin": 0.05, "all methods": {"on_each_member's_sign": {"agree": 2, "disagree": 0}, "on_each_pair's_order": {"agree": 0, "disagree": 0, "too_close_to_tell": 1}}, "PBEsol against r²SCAN": {"on_each_member's_sign": {"agree": 2, "disagree": 0}, "on_each_pair's_order": {"agree": 0, "disagree": 0, "too_close_to_tell": 1}, "mean_difference": 0.585, "mean_absolute_difference_as_percent_of_the_mean_size": 21.3, "mean_absolute_difference_in_changes_between_members_as_percent_of_their_mean_size": null}, "RPBE against r²SCAN": {"on_each_member's_sign": {"agree": 2, "disagree": 0}, "on_each_pair's_order": {"agree": 0, "disagree": 0, "too_close_to_tell": 1}, "mean_difference": -0.775, "mean_absolute_difference_as_percent_of_the_mean_size": 28.2, "mean_absolute_difference_in_changes_between_members_as_percent_of_their_mean_size": null}}}]}